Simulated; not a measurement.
{"formula": "PbTiO3", "space_group": "C2/c", "property": "point defect", "of": {"defect": "interstitial Pb"}, "method": {"name": "HSE06 supercell at one k-point, with the atoms held where r²SCAN left them after a search in PBEsol, and corrected for its size", "program": "VASP 6.6.1, with our DFT code for the band gap and the permittivities, and pydefect 0.10.1 for the correction"}, "notes": ["Charges from +4 to −2 were calculated, in a supercell of 60 atoms whose images lie 9.5 Å apart. There, at one mean-value k-point, away from Γ, VASP relaxed 17 defect structures with PBEsol, and then, with r²SCAN, the best at each charge that the defect held. A relaxation stops, often at its first step in the second functional, once it is predicted to gain under 4 meV more in the first or 8 meV in the second, and that gain is counted. One that runs out of steps may have up to 50 meV left. The size correction (after Kumagai and Oba) uses a static permittivity of 22 to 56 by axis.", "Each charge's spin was chosen at a k-point that splits degenerate levels, and in PBEsol unless another came close there, so a higher one may be the true one. Only its likeliest places were calculated, so a lower one may have been missed. Only the nearest neighbours are listed, so longer bonds may be left out.", "The remaining notes are on the crystal's structure and ground state.", "In a wide-gap oxide of Ti, V, Nb, Ta, Mo or W, the gap in r²SCAN is typically 0 to 15% below the measured edge of absorption, by our tests."], "caution": "Some of these results are doubtful; see the notes after them.", "values": {"host_band_gap_eV": 3.85, "stable_charges": [4, 3, 2, 1, 0, -2], "transition_levels": [{"charges": "+4/+3", "above_valence_band_eV": 0.53, "below_conduction_band_eV": 3.33}, {"charges": "+3/+2", "above_valence_band_eV": 0.64, "below_conduction_band_eV": 3.22}, {"charges": "+2/+1", "above_valence_band_eV": 2.39, "below_conduction_band_eV": 1.46}, {"charges": "+1/0", "above_valence_band_eV": 2.83, "below_conduction_band_eV": 1.03}, {"charges": "0/-2", "above_valence_band_eV": 3.2, "below_conduction_band_eV": 0.66}]}, "structure": {"cell": {"a": 10.282, "b": 11.968, "c": 5.163, "beta": 88.39}, "sites": [["Pb", "8f", 0.1973, 0.1523, 0.2499], ["Ti", "4e", 0, 0.4304, 0.25], ["Ti", "4e", 0, 0.6977, 0.25], ["O", "8f", 0.0962, 0.4388, 0.9158], ["O", "8f", 0.102, 0.323, 0.4198], ["O", "8f", 0.1381, 0.2159, 0.8516]], "relaxed_in": "r²SCAN", "starting_structure": "a calculated one from the Alexandria database"}, "ground_state": {"method": "r²SCAN", "program": "our DFT code", "energy_above_hull_meV_per_atom": 44, "magnetic_order": "none"}, "notes_on_the_results": {"notes": ["VASP then ran HSE06 on seven of the defect's structures and on the perfect cell, with the atoms held. Those are the states that were stable in r²SCAN or might become so, and the hybrid hasn't tested any other charge. The valence-band top is the perfect cell's highest level, moved by r²SCAN's step from its k-point to the true top, and the gap of 3.9 eV is HSE06's by our DFT code. These values leave out spin–orbit coupling, which narrows the ground state's gap by 0.09 eV.", "As the Fermi level rises through the gap, the defect's charge goes from +4 to +3, then +2, then +1, then 0, then −2. (+4/+3) lies 0.53 eV above the valence-band top and 3.33 eV below the conduction-band bottom. (+3/+2) lies 0.64 eV above the valence-band top and 3.22 eV below the conduction-band bottom. (+2/+1) lies 2.39 eV above the valence-band top and 1.46 eV below the conduction-band bottom. (+1/0) lies 2.83 eV above the valence-band top and 1.03 eV below the conduction-band bottom. (0/−2) lies 3.20 eV above the valence-band top and 0.66 eV below the conduction-band bottom. It takes more than one electron at once (negative U), and there the charge −1 lies 0.15 eV higher.", "Counting from the valence-band top, the study from r²SCAN's energies, in the same gap, has (+4/+3) at 0.61 eV; (+3/+2) at 0.73 eV; (+2/+1) at 2.30 eV; (+1/0) at 2.77 eV; (0/−2) at 3.12 eV. Not all of that study's levels are settled.", "At a charge of +2, it has 4 O at 2.26 to 2.52 Å. At a charge of +1, with one unpaired electron and 49% of the atoms' spin on one Pb, it has 2 O at 2.32 Å. At a charge of +3, with one unpaired electron and 67% of the atoms' spin on two Pb and three O, it has 4 O at 2.23 to 2.47 Å. At a charge of 0, it has 2 O at 2.42 Å. At a charge of +4, it has 4 O at 2.18 to 2.39 Å.", "The charge +3 is stable by only 0.05 eV, which is within this method's error, so it may not be stable at all. In such a compound of Pb and Ti, HSE06's gap may be too wide as well as too narrow, and the levels' depths err with it.", "The remaining notes are on the crystal's structure and ground state.", "The crystal's relaxation moved far from the starting structure.", "The crystal lies 44 meV per atom above another structure of this formula, a measured one (COD 2107521) in space group P4mm."], "on_the_method": {"known_error": "This sort of defect wasn't checked systematically, but donors' levels deeper than 0.1 eV were 0.3 eV from measured ones on average, and anion vacancies' 0.5 eV."}}, "run_times": {"this_property": ["Our DFT code, r²SCAN single point (20 atoms, 30 k-points): 6 s on 4 vCPUs (AMD EPYC).", "Our DFT code, HSE06 single point with band energies (20 atoms, 16 k-points, bands at 3 k-points): 80 s on 16 vCPUs (Intel Xeon).", "Our DFT code, r²SCAN single point with band energies (20 atoms, 54 k-points, bands at 4 k-points): 16 s on 4 vCPUs (Intel Xeon).", "Our DFT code, r²SCAN DFPT Γ-point phonons, permittivity and Born charges with their ground state (20 atoms, 30 k-points, further k-points of its own for the field's response): 29 s on 16 vCPUs (AMD EPYC).", "pydefect, finite-size charge corrections, 26 runs: 2 to 3 s each on 4 vCPUs, summing to 54 s.", "Its runs, timed or not, include those on the perfect crystal, and the semilocal search for the defect's structures."]}}